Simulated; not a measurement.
{"film": "amorphous In–Ga–Zn oxide (In:Ga:Zn = 1:1:2)", "defect": "one added H", "method": "Plane-wave PAW DFT in VASP 6.6.1, with the potentials In_d, Ga_d_GW, Zn, O and H, at 450 eV, in a periodic amorphous cell of about 72 metal atoms, made self-consistent at the one k-point (¼, ¼, ¼). Each run begins with a rough one in PBEsol, which in a charged cell gives a BRMIX warning, as it starts from neutral atoms. Every run is a single point at a structure that r²SCAN relaxed in our DFT code, in a cell that a learned potential had quenched. A defect's structure is a minimum from a search about one site. It needn't be the lowest there, nor its charge the stable one. The cell has one defect for about 100 O, and a uniform background cancels any charge. Its O are matched to the perfect film's by the least movement, which also names any vacant site, and a distance from the defect is from the nearest of that site and its H. r²SCAN and LAK are meta-GGAs, and HSE06 is a screened hybrid. A quadrupole coupling, as NMR sees it, is C_Q = eQV_zz/h, where V_zz is the largest principal value in size of the electric field gradient at the nucleus, with the atoms at rest and no spin. η is that tensor's asymmetry, from 0 to 1, and near 1 the sign of C_Q means little. Q is 2.85783 for ²H, −25.58 for ¹⁷O, 772 for ¹¹⁵In, 107 for ⁷¹Ga and 122 for ⁶⁷Zn, in mb (Pyykkö, Mol. Phys. 116, 1328, 2018), the last good to 8%. The cores are frozen, so their polarisation is left out. The atoms described are any H, any hydroxyl's O, the nearest metal to any H on metal and, where electrons are trapped, the nearby metal or pair of metals whose spheres gain most s electrons in r²SCAN. Beside an H, those must also match the metals that hold the electrons in our DFT code. If that leaves no O or no metal, the most changed one is added, which is that within 4 Å whose 1s level the defect moves most, up or down. In, Ga and Zn count as bonded to O within 2.65, 2.35 and 2.5 Å, and to H within 2.45, 2.2 and 2.25, and H to O within 1.3.", "film's_making": "The film is modelled by 8 cubic, periodic and stoichiometric cells of 162 atoms, with no surface and no hydrogen of their own. A learned potential cooled each from a melt, at 30 K/ps from 1,900 to 700 K, at no pressure. Most compositions were cooled more slowly, but those like this one then tend to crystallise. r²SCAN relaxed the cells to zero pressure, though a cube keeps a shear stress of about 1 GPa, and aged them: it put a vacancy (neutral, and +2) or a proton at each O, or a hydride beside each metal atom, relaxed, undid that and relaxed again, and kept any form that was over 0.04 eV lower with no O–O or metal–metal bond. A wider search can still find lower ones. A sputtered or ALD film isn't made so, and its structure may differ.", "known_errors": "Against PySCF's r²SCAN with all electrons in 11 small molecules, the gradients at In, Ga and Zn were on average 10 to 12% too small with the usual potentials, and 2 to 4% with semicore ones, which free the next s and p shells. With either they were about 4% too small at O, and 3% too large at H. In four cells of amorphous InGaZnO₄, semicore potentials raised In's by 10%, Ga's by 9% and Zn's by 4%. No value here is corrected for that. In five defects' cells with the usual potentials, a cutoff of 600 eV or four k-points moved an element's in r²SCAN by under 1% on average. No larger cell was tried, and no second code has repeated a film.", "lab_check": "Against seven measured couplings of Zn, Ga and O in crystalline oxides and hydroxides, r²SCAN's median miss was 20%, which misses our bar of 15%, LAK's 20% and HSE06's 18%. r²SCAN's were 20 to 26% too small at three Ga, 43% at the one Zn, and up to 17% too large at three O. With semicore potentials, which we tried afterwards, its median miss was 18%. We found none at In or H, or in a film.", "series": "Quadrupole couplings: added H atoms in amorphous In–Ga–Zn oxide (In:Ga:Zn = 1:1:2)", "cell": {"name": "cell 5, site 159", "atoms_with_no_defect": "In18 Ga18 Zn36 O90", "side_Å": 12.83, "film's_density_g/cm³": 5.67}, "charge": "+1", "hydrogen_is": "a hydroxyl", "atoms_within_4_Å_of_the_defect_or_described_below,_by_their_numbers_in_this_cell,_xyz_in_Å": "H 162: 0.00 0.00 0.00; O 147: -0.07 0.89 -0.42; O 159: -0.22 -1.67 0.48; Zn 45: 0.75 0.46 -2.28; Zn 68: -1.99 1.67 -0.01; Ga 21: -1.74 -1.18 1.54; O 136: -2.71 -0.12 0.36; In 3: 1.31 2.46 0.04; Ga 27: 1.26 -1.99 1.52; O 134: 2.13 -0.83 -1.67; O 110: 2.53 -0.64 1.39; O 158: -1.43 -0.08 3.03; O 149: 0.82 2.42 2.17; Zn 63: -0.37 -3.26 -0.78; Ga 26: 3.34 -0.53 -0.27; O 87: -0.64 -0.42 -3.33; O 90: 1.52 2.29 -2.16; Zn 53: -0.83 1.83 2.98; Zn 39: -2.09 -1.43 -2.62; O 84: -1.75 2.87 1.57; O 122: 0.95 -1.75 3.32; O 80: -2.34 2.86 -1.44", "nuclei": [{"nucleus": "²H of atom 162", "is": "a hydroxyl's H", "neighbours_(and_how_many_O_each_metal_has)": "nearest O at 0.988 and 1.76 Å; its O has Zn at 2.08 Å (4 O), Zn at 2.11 Å (4 O), In at 2.13 Å (5 O)", "C_Q_MHz": {"r²SCAN": 0.223, "LAK": 0.222, "HSE06": 0.224}, "η": {"r²SCAN": 0.04, "LAK": 0.04, "HSE06": 0.04}}, {"nucleus": "¹⁷O of atom 147", "is": "a hydroxyl's O", "neighbours_(and_how_many_O_each_metal_has)": "Zn at 2.08 Å (4 O), Zn at 2.11 Å (4 O), In at 2.13 Å (5 O); H at 0.988 Å", "from_the_defect_Å": 0.99, "in_the_perfect_film": "Zn at 1.92 Å (4 O), Zn at 1.95 Å (4 O), In at 2.02 Å (5 O)", "moved_from_there_Å": 0.17, "in_the_perfect_film_in_r²SCAN": {"C_Q_MHz": 4.0, "η": 0.47}, "C_Q_MHz": {"r²SCAN": -4.81, "LAK": -5.03, "HSE06": -4.9}, "η": {"r²SCAN": 0.18, "LAK": 0.18, "HSE06": 0.19}}, {"nucleus": "⁶⁷Zn of atom 68", "is": "the most changed metal within 4 Å", "neighbours": "O at 1.89, 1.96, 2.00 and 2.11 Å; nearest metal Zn at 3.19 Å", "from_the_defect_Å": 2.59, "in_the_perfect_film": "O at 1.91, 1.95, 2.00 and 2.04 Å; nearest metal Zn at 3.16 Å", "moved_from_there_Å": 0.12, "in_the_perfect_film_in_r²SCAN": {"C_Q_MHz": -13.0, "η": 0.25}, "C_Q_MHz": {"r²SCAN": 22.2, "LAK": 22.6, "HSE06": 22.9}, "η": {"r²SCAN": 0.75, "LAK": 0.73, "HSE06": 0.77}}], "other_atoms_within_4_Å": {"columns": "the atom (and its neighbours), its distance from the defect in Å, C_Q in MHz in the perfect film in r²SCAN, the same here in r²SCAN, LAK and HSE06, and η here in r²SCAN", "rows": ["O 159 (Ga2Zn) 1.76 5.86 3.88 3.68 4.01 0.29", "Zn 45 (4 O) 2.44 -14.1 17.9 18.4 18.5 0.84", "Ga 21 (4 O) 2.61 -11.7 -16.8 -16.7 -17.7 0.65", "O 136 (Ga2Zn) 2.74 5.29 5.52 5.16 5.73 0.24", "In 3 (5 O) 2.78 -365 -201 -199 -214 0.69", "Ga 27 (4 O) 2.80 -13.1 9.2 9.3 9.7 0.33", "O 134 (Ga2Zn) 2.83 5.60 5.53 5.11 5.77 0.52", "O 110 (InGa2) 2.96 5.12 4.75 4.34 5.02 0.61", "O 158 (GaZn3) 3.35 -2.88 -2.92 -2.75 -3.07 0.48", "O 149 (In2Zn2) 3.35 -2.20 2.06 1.81 2.24 0.85", "Zn 63 (4 O) 3.38 8.3 -7.1 -7.2 -7.4 0.68", "Ga 26 (4 O) 3.39 -9.4 -9.5 -9.4 -9.8 0.34", "O 87 (GaZn3) 3.42 3.61 3.72 3.48 3.85 0.12", "O 90 (InZn3) 3.49 2.39 2.36 2.16 2.51 0.51", "Zn 53 (4 O) 3.60 24.0 22.8 23.1 23.4 0.77", "Zn 39 (3 O) 3.65 53.7 53.5 54.4 53.8 0.13", "O 84 (Zn4) 3.70 1.59 1.92 1.86 1.95 0.71", "O 122 (InGaZn2) 3.87 3.25 3.34 3.11 3.53 0.43", "O 80 (GaZn2) 3.97 4.39 4.34 3.93 4.54 0.21"]}, "run_times": ["r²SCAN ground state, with core levels and field gradients, in VASP, 2 runs (162 to 163 atoms): 559 to 745 s each on 16 vCPUs (AMD EPYC).", "LAK ground state, with core levels and field gradients, in VASP (163 atoms): 1,972 s on 16 vCPUs (AMD EPYC).", "HSE06 ground state, with core levels and field gradients, in VASP (163 atoms): 2,676 s on 16 vCPUs (Intel Xeon)."]}